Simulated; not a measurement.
{"fragment": "BH3", "formula": "BH3", "covered_by": "acac*, 2 in the cell, or 1.3 a nm²", "abbreviations": {"acac": "acetylacetonate, C5H7O2"}, "face": "Rh(111)", "about": "Part of a network of reactions for the thermal atomic layer deposition of Rh on itself. The slab was cut from the crystal at rev-vdW-DF2's lattice (a = 3.811 Å), and is 6.6 Å thick, with its lowest 50% of atoms held. In rev-vdW-DF2's tests of this slab with Cl, CO and an adatom, a finer k-mesh than the energies' moved an energy of adsorption by up to 0.01 eV (0.6%), a wider cell (where the site was the same) by 0.04 eV (2.1%), and more held layers by 0.06 eV (3.0%), where the percentages are of those energies' mean size. The clean slab has no moment in rev-vdW-DF2, but r²SCAN+rVV10 has a magnetic state that is 3 meV an atom lower, which isn't used.", "method": "Plane-wave PAW DFT in our DFT code. rev-vdW-DF2 made the structures and vibrations, from starts that learned potentials proposed, and r²SCAN+rVV10, optB88-vdW and RPBE are single points on those structures. optB88-vdW is close kin to rev-vdW-DF2, so their agreement shows little. RPBE has no dispersion, so it binds large fragments too weakly, to the slab and to each other. A star marks what is adsorbed. Energies are electronic, with no zero-point energy unless they say so. PET-MAD ran with D3 dispersion. The slab is Rh100, with its lowest 50 atoms held, in a cell of 1.57 nm² by 25 Å, with a dipole correction. Its k-mesh is 2×2 shifted for structures and 3×3 for energies, which are extrapolated from a Gaussian smearing of 0.2 eV. Each energy had a search for lower electronic states. rev-vdW-DF2's also tested for a magnet, and the other methods have spin only where it found one. In a bond or a structure the slab's atoms are marked (s) and the layer's (l), and z is from the slab's highest atom under the layer alone. Atoms count as bonded within 1.22 times the sum of their covalent radii plus 0.1 Å, and hollows of different stacking aren't told apart. Wavenumbers are with the slab held still, so by the reduced mass the stretch of a bond to one of its atoms is too low, by up to about half where that atom is much the lighter. The layer is held still too, so the stretch of a heavy atom's bond to one of its light atoms can be several times too low. The layer's copies are spectators, and whatever the equation names is added to them. Every structure has that same count, which stay whole on the slab but are arranged anew, and its energy is taken against the layer alone, as its own search arranged it, which needn't be the lowest way. What is added can squeeze the spectators into the rest of a small cell, which can cost more than on a wide face at this coverage. Only a metal atom that is added, bare or in a complex, may bond to spectators, and not if one of its ligands is their like. Any other bond to one counts as another species, and so as another step. Whether such a layer would form, or last at a process's temperature, isn't tested here.", "the_layer_alone_in_rev-vdW-DF2": {"copies_by_their_bonds": {"C to 1 Rh (×3); O to 1 Rh; O to 2 Rh": 2}}, "known_errors": ["Against 9 binding energies of H, O and small molecules on Ru, Rh and Ir, derived from measurements, the mean absolute error was 0.33 eV (29% of the mean size) in rev-vdW-DF2, 0.49 (43%) in r²SCAN+rVV10, 0.33 (29%) in optB88-vdW and 0.29 (25%) in RPBE. In rev-vdW-DF2, all of them were too strong. RPBE's error is mostly that of NH₃ and two alkanes, which it binds too weakly or not at all. In rev-vdW-DF2, 7 differences between them of over 0.2 eV (0.61 on average) were 25% off, and 100% had the right sign. So rev-vdW-DF2 missed our pass mark (0.2 eV and 25%, with differences under 50% off and 85% right in sign). Trends between faces are barely tested. No measured case had a halogen, a precursor or a large ligand, or was on Mo or a compound.", "That check is of clean faces. Among spectators only two values were checked, water's binding among O on Ru and CO's barrier to burning among O on Rh (with 0.44 of a layer, against the measured 0.5), and the mean absolute error was 0.18 eV (20% of the mean size) in rev-vdW-DF2, 0.33 (37%) in r²SCAN+rVV10, 0.18 (21%) in optB88-vdW and 0.27 (30%) in RPBE. These are too few for a pass.", "A lower arrangement may exist. A fragment that is no step's reactant has seldom had such a start.", "Of 161 random states and tops on covered faces, a search twice as long from another seed found one lower by over 0.1 eV for 29 (18%), by 1.12 eV at most, and only a higher one for 25. It found one for 1 of the 2 that had none.", "In 14 random cases with no spin in the narrower cells, VASP's r²SCAN+rVV10 gave the saddles' heights over their two ends within 0.008 eV of this program's on average (1.0% of their mean size), and 0.04 eV at worst."], "search": "The learned potential PET-MAD relaxed 73 starts, and then 32 changes to the lowest. Some were set aside, as it broke up (2 starts); it bonded to a spectator (1 start). Another learned potential relaxed the lowest again. DFT relaxed 3 of the proposed structures.", "reaction": "BH3(g) → BH3*", "its_energy_eV": {"covered": {"rev-vdW-DF2": -2.67, "r²SCAN+rVV10": -3.01, "optB88-vdW": -2.45, "RPBE": -1.98, "range": "1.03 eV, 41% of their mean size (0.56 eV without RPBE)", "signs": "agree"}, "clean": {"rev-vdW-DF2": -2.69, "r²SCAN+rVV10": -3.05, "optB88-vdW": -2.44, "RPBE": -2.04}}, "rise_from_the_clean_face_eV": {"rev-vdW-DF2": 0.02, "r²SCAN+rVV10": 0.04, "optB88-vdW": -0.01, "RPBE": 0.06, "range": "0.07 eV, of values near zero (0.05 eV without RPBE)", "signs": "too near zero to tell"}, "in_rev-vdW-DF2": {"bonded": "B to 3 Rh; H to 1 Rh (×3)", "bonded_on_the_clean_face": "B to 3 Rh; H to 1 Rh (×3)", "bonds_to_the_slab_Å": {"B1–Rh(s)": [2.12, 2.12, 2.12], "H2–Rh(s)": [1.82], "H3–Rh(s)": [1.85], "H4–Rh(s)": [1.81]}, "own_bonds_Å": {"B1–H2": 1.32, "B1–H3": 1.3, "B1–H4": 1.32}, "bader_charge_e": -0.09, "bader_charges_e": {"B1": 1.07, "H2": -0.39, "H3": -0.39, "H4": -0.38}, "work_function_eV": {"the_layer_alone": 4.63, "with_it": 4.58}, "wavenumbers_cm-1": "364 368 459 514 580 638 836 886 1177 1797 1841 1912", "to_the_nearest_spectators_Å": ["H3–O(l) 2.88", "H4–H(l) 2.92"], "structure_Å": "B1 0.00 0.00 1.28; H2 0.01 1.26 1.67; H3 -1.07 -0.62 1.68; H4 1.09 -0.63 1.67; Rh(s) -1.39 -0.76 -0.14; Rh(s) 1.38 -0.81 -0.11; Rh(s) 0.00 1.60 -0.11; O(l) -1.49 -3.46 1.54; H(l) 3.89 -0.43 2.48"}, "notes": ["Some of the clean face's values are from a cell of another width."], "run_times": ["a search for a fragment's layers with the learned potential PET-MAD (226 atoms): 5,466 s on 16 vCPUs (AMD EPYC).", "anneals by molecular dynamics, and relaxations with a learned potential, and not DFT (128 atoms): 128 s on one shared H100.", "relaxations with a learned potential, and not DFT, 2 runs (128 to 132 atoms): 2 to 3 s each on one shared H100.", "rev-vdW-DF2 relaxation of a slab in our DFT code, 7 runs (128 to 132 atoms): 183 to 406 s each on 16 vCPUs (AMD EPYC).", "rev-vdW-DF2 single point on a slab in our DFT code, with a search for lower electronic states, 4 runs (128 to 132 atoms): 55 to 1,954 s each on 16 vCPUs (AMD EPYC, Intel Xeon).", "a search for a fragment's poses with the learned potential PET-MAD (104 atoms): 217 s on 16 vCPUs (AMD EPYC).", "a search for a fragment's poses among spectators with the learned potential PET-MAD (132 atoms): 732 s on 16 vCPUs (Intel Xeon).", "r²SCAN+rVV10 single point on a slab in our DFT code, with a search for lower electronic states, 2 runs (128 to 132 atoms): 434 to 841 s each on 16 vCPUs (AMD EPYC, Intel Xeon).", "optB88-vdW single point on a slab in our DFT code, with a search for lower electronic states, 2 runs (128 to 132 atoms): 114 to 154 s each on 16 vCPUs (AMD EPYC).", "RPBE single point on a slab in our DFT code, with a search for lower electronic states, 2 runs (128 to 132 atoms): 96 to 325 s each on 16 vCPUs (AMD EPYC, Intel Xeon).", "rev-vdW-DF2 force constants of an adsorbate by finite differences in our DFT code (132 atoms): 1,044 s on 16 vCPUs (AMD EPYC)."]}